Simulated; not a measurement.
{"material": "amorphous Co₇₀P₁₇C₇B₆", "nominal_atomic_percent": {"B": 6.0, "C": 7.0, "Co": 70.0, "P": 17.0}, "how_its_cells_were_made": "The learned potential PET-OMat-S 1.0 cooled 4 melts of about 100 atoms (starting temperature 2300 to 2500 K) at 63 to 69 K/ps, with its pressure corrected to DFT's, to 45% of their starting temperature, and then to 300 K in a few ps. VASP, in r²SCAN at one k-point, with collinear spin from a ferromagnetic start, then relaxed each glass's atoms and volume at 0 K. So fast a quench leaves more disorder than a real glass has, and the composition may really crystallise or unmix.", "cell": "Number 1 of 3. One cell's values scatter about the glass's.", "atoms_in_the_cell": {"B": 6, "C": 7, "Co": 69, "P": 17}, "structure": {"method": "A learned potential's quench, relaxed in r²SCAN by VASP.", "cubic_cell_side_angstrom": 10.046, "positions_angstrom": {"B": [[9.24, 4.29, 4.62], [9.99, 10.02, 6.92], [7.45, 1.46, 2.03], [1.66, 1.55, 1.94], [2.51, 6.6, 6.03], [0.18, 6.92, 8.29]], "C": [[1.55, 2.01, 6.63], [4.69, 7.86, 7.93], [4.42, 9.09, 0.66], [1.95, 4.59, 8.4], [9.79, 4.87, 6.09], [6.82, 8.76, 2.64], [9.04, 7.37, 7.19]], "Co": [[5.43, 9.24, 3.96], [10.0, 1.96, 7.57], [6.86, 7.16, 7.51], [2.93, 7.07, 8.02], [2.36, 2.77, 8.17], [5.68, 9.39, 7.22], [3.6, 7.09, 0.45], [6.53, 2.53, 5.48], [2.13, 7.71, 4.34], [8.76, 5.52, 7.67], [8.44, 2.57, 3.69], [1.66, 7.47, 1.81], [8.87, 6.47, 5.36], [8.78, 1.07, 5.67], [7.84, 0.06, 3.45], [3.45, 5.46, 4.59], [9.49, 6.9, 1.09], [5.57, 6.51, 3.74], [1.67, 0.25, 7.89], [4.57, 0.92, 5.51], [1.5, 9.84, 2.82], [3.17, 8.93, 6.42], [5.34, 0.93, 9.27], [7.12, 8.23, 5.2], [7.71, 1.8, 0.1], [5.03, 5.05, 1.39], [8.01, 9.15, 1.03], [5.84, 9.99, 1.61], [8.58, 7.77, 9.08], [3.49, 4.88, 7.1], [6.4, 4.61, 7.14], [4.66, 7.02, 6.19], [5.99, 7.46, 1.59], [1.2, 8.27, 9.33], [8.05, 7.48, 3.1], [1.11, 5.62, 7.17], [9.6, 8.86, 4.76], [5.72, 8.37, 9.47], [3.53, 0.77, 1.11], [1.47, 0.44, 0.24], [8.28, 9.11, 7.04], [1.45, 5.95, 9.73], [7.06, 3.5, 2.06], [0.96, 5.41, 4.71], [0.71, 3.16, 2.7], [3.46, 9.19, 9.09], [1.41, 0.48, 5.44], [3.46, 4.66, 9.57], [9.52, 1.05, 1.75], [0.83, 8.16, 6.69], [7.28, 1.57, 7.62], [5.13, 6.03, 8.73], [5.36, 2.27, 1.38], [7.18, 4.54, 4.37], [1.92, 2.9, 0.57], [8.52, 3.45, 6.37], [4.8, 2.7, 7.51], [9.12, 5.17, 2.84], [3.74, 8.72, 2.4], [0.57, 2.84, 5.2], [8.18, 4.77, 0.39], [4.86, 3.73, 3.4], [0.19, 3.96, 9.04], [5.87, 1.56, 3.5], [5.99, 3.72, 9.54], [3.21, 1.79, 3.36], [3.01, 2.74, 5.71], [9.43, 0.05, 9.03], [2.54, 4.91, 1.96]], "P": [[4.89, 4.02, 5.64], [7.26, 9.81, 8.97], [6.73, 0.34, 5.54], [0.16, 7.08, 3.46], [6.64, 6.18, 5.6], [7.07, 5.64, 2.34], [3.62, 6.62, 2.76], [10.03, 1.99, 9.81], [0.35, 4.66, 1.11], [6.99, 6.52, 9.86], [7.97, 3.56, 8.53], [0.0, 1.05, 3.85], [0.13, 9.02, 1.09], [3.97, 2.59, 9.78], [3.2, 9.7, 4.31], [2.27, 3.76, 3.96], [3.83, 0.74, 7.58]]}}, "density": {"method": "The volume that VASP's r²SCAN gave after the learned potential's quench.", "known_error": "Against 31 measured amorphous metals it was 3% high on average, and its root-mean-square error in a change was 9%.", "g_per_cm3": 7.77}}